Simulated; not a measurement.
{"formula": "Cs2BaCdBr6", "space_group": "P2_1/c", "property": "electric field gradients and quadrupole couplings", "method": {"name": "r²SCAN+rVV10", "program": "dft", "known_error": "In our tests on 74 crystals, 83 quadrupole couplings of various elements lay typically 10% from the measured ones, and within 25% four times in five, though small ones can be far off."}, "notes": ["The gradients are for atoms at rest. Vzz is the tensor's principal value of largest size. A coupling is the size of eQVzz/h, for the isotope's tabulated quadrupole moment Q (Stone, IAEA, INDC(NDS)-0833, 2021). A site's number counts its element's sites in the structure's order.", "The remaining notes are on the crystal's structure and ground state.", "The gap of a halide in r²SCAN+rVV10 is typically 25 to 35% too narrow, by our tests."], "caution": "Some of these results are doubtful; see the notes after them.", "structure": {"cell": {"a": 8.001, "b": 8.276, "c": 14.067, "beta": 124.2}, "sites": [["Cs", "4e", 0.2696, 0.0593, 0.7518], ["Ba", "2a", 0, 0, 0], ["Cd", "2d", 0.5, 0, 0.5], ["Br", "4e", 0.2011, 0.0054, 0.2667], ["Br", "4e", 0.249, 0.6845, 0.0337], ["Br", "4e", 0.3523, 0.2181, 0.0342]], "relaxed_in": "r²SCAN+rVV10", "starting_structure": "a calculated one from the Alexandria database"}, "values": {"sites": {"Cs": {"Vzz_1e21_V_per_m2": -2.73, "asymmetry": 0.94, "isotope": "133Cs", "quadrupole_coupling_size_MHz": 0.227, "highest_NQR_line_MHz": 0.044}, "Ba": {"Vzz_1e21_V_per_m2": -1.0, "asymmetry": 0.97, "isotope": "137Ba", "quadrupole_coupling_size_MHz": 5.69, "highest_NQR_line_MHz": 3.26}, "Cd": {"Vzz_1e21_V_per_m2": -0.58, "asymmetry": 0.84}, "Br1": {"Vzz_1e21_V_per_m2": 14.9, "asymmetry": 0.1, "Vzz_axis": "towards a neighbouring Cd", "isotope": "79Br", "quadrupole_coupling_size_MHz": 112, "highest_NQR_line_MHz": 55.8}, "Br2": {"Vzz_1e21_V_per_m2": 14.9, "asymmetry": 0.11, "Vzz_axis": "towards a neighbouring Cd", "isotope": "79Br", "quadrupole_coupling_size_MHz": 111, "highest_NQR_line_MHz": 55.8}, "Br3": {"Vzz_1e21_V_per_m2": 14.8, "asymmetry": 0.15, "Vzz_axis": "towards a neighbouring Cd", "isotope": "79Br", "quadrupole_coupling_size_MHz": 110, "highest_NQR_line_MHz": 55.4}}}, "ground_state": {"method": "r²SCAN+rVV10", "program": "dft", "energy_above_hull_meV_per_atom": 51, "magnetic_order": "none"}, "notes_on_the_results": {"notes": ["By Löwdin's projections, Br1's p orbital along the axis of Vzz holds 1.78 electrons, and the two across it 1.87 each on average; Br2's p orbital along the axis of Vzz holds 1.78 electrons, and the two across it 1.86 each on average; Br3's p orbital along the axis of Vzz holds 1.78 electrons, and the two across it 1.86 each on average. These counts move charge from anions to cations, so they compare only between sites with like neighbours, and to about 0.03 electron. In our tests an imbalance of under 0.2 electron followed the gradient poorly.", "Where the asymmetry is near 1, Vzz's sign and axis say little."]}, "run_times": {"this_property": ["r²SCAN+rVV10 single point with electric field gradients (20 atoms, 60 k-points): 26 s on 16 vCPUs (Intel Xeon).", "r²SCAN+rVV10 single point (20 atoms, 60 k-points): 21 s on 16 vCPUs (Intel Xeon).", "Together these used 13 vCPU-minutes."]}}